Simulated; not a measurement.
{"formula": "Sc2Rh4ZnIn", "space_group": "R-3m", "property": "Bader charges", "method": {"name": "r²SCAN, with Bader's analysis of the density", "program": "our DFT code", "known_error": "In our tests on over 100 crystals, our DFT code's and VASP's mean charges of an element differed by 0.01 e in the median, and by about 0.3 e at most, in perchlorates, where our DFT code's match a calculation with all the electrons."}, "notes": ["Sites are numbered by element in the order of the structure's list, and are given only where an element's atoms differ by 0.05 e or more.", "A Bader charge is not an oxidation state: in a salt it's usually smaller, and in an alloy it also counts how the atoms share the space.", "Our own script averages the atoms' charges, and gives any maximum of the density on a bond between two like atoms of a non-metal or metalloid to those atoms.", "Electrons between the atoms, as in an electride, count as an atom's unless the density has a maximum there."], "values": {"mean_charges_e": {"Sc": 1.59, "Rh": -0.97, "Zn": 0.25, "In": 0.46}, "charges_of_unlike_sites_e": {"Rh1": -1.0, "Rh2": -0.95}, "mean_basin_volumes_Å3": {"Sc": 9.6, "Rh": 19.4, "Zn": 12.4, "In": 15.6}}, "structure": {"cell": {"a": 4.449, "c": 21.822}, "sites": [["Sc", "6c", 0, 0, 0.2527], ["Rh", "6c", 0, 0, 0.1227], ["Rh", "6c", 0, 0, 0.3731], ["Zn", "3a", 0, 0, 0], ["In", "3b", 0, 0, 0.5]], "relaxed_in": "r²SCAN", "starting_structure": "a calculated one from the Alexandria database"}, "ground_state": {"method": "r²SCAN", "program": "our DFT code", "energy_above_hull_meV_per_atom": 4, "magnetic_order": "none"}, "run_times": {"this_property": ["Our DFT code, r²SCAN single point with Bader charges (8 atoms, 864 k-points): 17 s on 4 vCPUs (AMD EPYC)."]}}